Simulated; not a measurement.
{"material": "Pm-3m SrHg(100) on P6₃/mmc Ru₂B₃(10-12)", "family": "joints between two conductors", "design": {"substrate": "Ru2B3", "film": "SrHg", "fit": 1}, "method": "One abrupt interface between two stoichiometric slabs in vacuum, at 0 K, with the film strained to the substrate. Indices are on the axes of each space group's standard setting. Each crystal was relaxed beforehand in r²SCAN+rVV10 in VASP. The learned potential PET-MAD ranked its faces and endings, and with D3 chose the arrangement, and but for magnetic metals and some other magnets set the film's thinning and inner displacements and each slab's far face, which DFT holds as they are. r²SCAN+rVV10 in our DFT code (PAW, 480 eV, dipole correction) relaxed up to 6 Å on each side of the interface, and the same atoms of each slab alone, for up to three pairs of endings. The values are those of the pair with the highest work of separation less the cost of its two cuts, which is the potential's less what the bare slabs gain in DFT.", "check_against_measurements": {"summary": "The works were compared with published values for 30 pairs. The 6 pairs of solid elements, whose values rest on estimated surface energies, were 0.27 J/m² off (root mean square), but the 24 of a metal on a carbide, nitride or boride, mostly measured as liquid drops and then raised by 28% (the median by which the solid metals' calculated surface energies exceed their liquids' measured surface tensions), were 1.3 J/m² too high on average, and their differences hardly beat predicting none (1.15 against 1.26 J/m²). The work functions of 41 faces, nearly all of elements, were 0.31 eV off, and 0.11 eV too low on average. Works between other compounds, and the distance, are unchecked. About a fifth of the library was added after this comparison: most of its magnets, ordered alloys and semimetals, every crystal of over 24 atoms, and those with Pr, Nd or a noble gas.", "properties": {"work of separation": {"bar": "missed, with an error in a change of 1.18 J/m², against a bar of 0.45 and 1.44 for predicting no change", "least_change_taken_as_resolved": "1.45 J/m²"}, "contact potential": {"bar": "missed, with an error in a change of 0.41 eV, against a bar of 0.30 and 0.82 for predicting no change", "least_change_taken_as_resolved": "0.45 eV"}}}, "warnings": ["Nothing tests how far the two crystals would react in time, or whether this interface could be grown. Other faces, endings or oxygen contents can give very different values."], "caution": "Some of these results are doubtful; see the notes after them.", "substrate": {"formula": "Ru2B3", "space_group": "P6_3/mmc", "lattice_lengths_A": [2.907, 2.907, 12.76], "face": "(10-12)", "cells_in_the_ending": 1, "outer_planes_before_relaxing": "RuB₂, RuB₂ at 0.9 Å, RuB at 1.4 Å, RuB at 2.0 Å (the cut goes through a plane of RuB₃, and leaves it partly filled, with RuB₂)", "on_the_relaxed_bare_face": "each element's outermost atom lies at a depth of 0.0 Å for B and 0.3 Å for Ru", "bare_work_function_eV": 5.04}, "film": {"formula": "SrHg", "space_group": "Pm-3m", "lattice_lengths_A": [3.949, 3.949, 3.949], "face": "(100)", "cells_in_the_ending": 1, "outer_planes_before_relaxing": "Sr, Hg at 2.0 Å", "on_the_relaxed_bare_face": "each element's outermost atom lies at a depth of 0.0 Å for Sr and 1.8 Å for Hg", "note": "The lattice lengths are the unstrained crystal's, and the bare levels the strained film's.", "bare_work_function_eV": 2.96}, "fit": "5 cells of SrHg(100) on 2 of Ru₂B₃(10-12), with [011] along [1-210], in 79.8 Å² and 130 atoms; the film is strained by +4.1% and −1.7% in the plane and −0.8% along its normal", "values": {"work_of_separation_J_per_m2": 2.33, "shortest_distance_across_A": 2.8, "contact_potential_eV": -2.08}, "standard_errors": {}, "definitions": {"work_of_separation_J_per_m2": "The energy to part the interface into two relaxed slabs, with the film still strained.", "shortest_distance_across_A": "The shortest distance between an atom of the substrate and one of the film.", "contact_potential_eV": "The film's work function less the substrate's, on the bare faces that join."}, "search": ["the learned potential PET-MAD, with D3's dispersion, relaxed 48 placings of 6 pairs of endings, and has a work of separation of 2.46 J/m² for this one", "Ru₂B₃ ends, before relaxing and in one cell of its face, in RuB₂, RuB₂ at 0.9 Å, RuB at 1.4 Å, RuB at 2.0 Å (the cut goes through a plane of RuB₃, and leaves it partly filled, with RuB₂)", "SrHg ends, before relaxing and in one cell of its face, in Sr, Hg at 2.0 Å"], "other_endings": ["in the same DFT with Ru₂B₃ ending in RuB, RuB₂ at 0.7 Å, RuB₂ at 1.4 Å, RuB at 2.0 Å (the cut goes through a plane of Ru₂B, and leaves it partly filled, with RuB), which ranks 0.12 J/m² behind: contact potential −1.99 eV and work of separation 2.14 J/m², with a bare work function of 4.94 eV for Ru₂B₃ and Sr–B nearest across (its joined cell's furthest atom, of Hg, moved 1.92 Å; less sure, for a rearranged joined cell and a rearranged bare slab)", "in the same DFT with Ru₂B₃ ending in RuB, RuB at 0.6 Å, RuB₂ at 1.2 Å, RuB₂ at 1.9 Å (the cut goes through a plane of RuB₂, and leaves it partly filled, with RuB), which ranks 0.19 J/m² behind: contact potential −2.16 eV and work of separation 2.09 J/m², with a bare work function of 5.12 eV for Ru₂B₃ and Sr–B nearest across (its joined cell's furthest atom, of B, moved 1.41 Å; less sure, for a rearranged joined cell, a rearranged bare slab and a slab that may have changed form)"], "bonding": "shortest distance across 2.80 Å (Sr–B, the film's atom first); contacts within 1.17 times their covalent radii and 0.7 Å of both atoms' shortest: Sr–B 15.0 per nm² at 2.80–3.26 Å, Sr–Ru 10.0 per nm² at 2.84–3.31 Å", "structure": {"cell_A": [[-5.814, 0.0, 0.0], [-2.907, -13.718, 0.0], [0.0, 0.0, 35.84]], "symbols": "B Ru Ru B B Ru B B Ru B B Ru Ru B B Ru B B Ru B B Ru Ru B B Ru B B Ru B B Ru Ru B B Ru B B Ru B B Ru Ru B B Ru B B Ru B B Ru Ru B B Ru B B Ru B B Ru Ru B B Ru B B Ru B B Ru Ru B B Ru B B Ru B B Ru Ru B B Ru B B Ru B B Ru Ru B B Ru B B Ru B Hg Sr Hg Sr Hg Sr Hg Sr Hg Sr Hg Sr Hg Sr Hg Sr Hg Sr Hg Sr Hg Sr Hg Sr Hg Sr Hg Sr Hg Sr", "substrate_atoms": 100, "positions_from_the_learned_potential_A": [[-4.36, -7.94, 6.66], [-5.81, -6.54, 6.8], [-2.91, -2.49, 7.04], [-4.37, -0.9, 7.15], [-4.36, -10.82, 7.49], [-5.81, -9.27, 7.68], [-2.91, -4.59, 7.66], [-4.36, -3.62, 8.14], [-4.36, -12.86, 8.22], [-5.81, -11.3, 8.35], [-2.9, -7.27, 8.69], [-4.36, -5.62, 9.02], [-4.36, -1.71, 9.27], [-5.81, -0.07, 9.51], [-2.91, -9.89, 9.72], [-4.36, -8.28, 10.02], [-4.36, -3.74, 10.02], [-5.82, -2.72, 10.53], [-2.91, -11.89, 10.56], [-4.36, -10.3, 10.8], [-4.36, -6.36, 11.06], [-5.81, -4.74, 11.33], [-2.91, -0.8, 11.58], [-4.36, -12.91, 11.84], [-4.36, -8.96, 12.08], [-5.81, -7.35, 12.35], [-2.91, -2.83, 12.37], [-4.36, -1.79, 12.88], [-4.36, -10.99, 12.89], [-5.81, -9.39, 13.14], [-2.91, -5.43, 13.4], [-4.36, -3.82, 13.66], [-4.36, -13.59, 13.93], [-5.82, -12.01, 14.25], [-2.91, -8.05, 14.41], [-4.36, -6.43, 14.66], [-4.36, -1.89, 14.73], [-5.81, -0.84, 15.26], [-2.91, -10.08, 15.2], [-4.36, -8.47, 15.44], [-4.36, -4.45, 15.83], [-5.84, -2.87, 15.97], [-2.88, -12.67, 16.29], [-4.36, -11.28, 16.83], [-4.36, -7.12, 16.79], [-5.8, -5.57, 16.95], [-2.95, -1.03, 17.14], [-1.46, -1.84, 17.34], [-4.36, -9.19, 17.37], [-5.81, -7.67, 17.6], [-7.27, -7.94, 6.66], [-2.91, -6.54, 6.8], [-5.81, -2.49, 7.04], [-1.46, -0.9, 7.15], [-7.27, -10.82, 7.49], [-2.9, -9.27, 7.68], [-5.81, -4.59, 7.66], [-1.45, -3.62, 8.14], [-7.26, -12.86, 8.22], [-2.9, -11.3, 8.35], [-5.81, -7.27, 8.69], [-1.45, -5.62, 9.02], [-1.45, -1.71, 9.27], [-2.91, -0.07, 9.51], [-5.81, -9.89, 9.72], [-7.27, -8.28, 10.02], [-1.45, -3.74, 10.02], [-2.91, -2.72, 10.53], [-5.81, -11.89, 10.56], [-7.27, -10.3, 10.8], [-1.45, -6.36, 11.06], [-2.91, -4.74, 11.33], [-5.81, -0.8, 11.58], [-7.27, -12.91, 11.84], [-7.27, -8.96, 12.08], [-2.91, -7.35, 12.35], [-5.81, -2.83, 12.37], [-1.45, -1.79, 12.87], [-7.27, -10.99, 12.89], [-2.9, -9.39, 13.14], [-5.81, -5.43, 13.4], [-1.45, -3.83, 13.64], [-7.27, -13.6, 13.91], [-2.91, -12.01, 14.24], [-5.81, -8.05, 14.41], [-1.45, -6.44, 14.66], [-1.45, -1.88, 14.69], [-2.91, -0.84, 15.26], [-5.81, -10.08, 15.2], [-7.27, -8.47, 15.41], [-1.45, -4.52, 15.79], [-2.88, -2.86, 15.97], [-5.85, -12.67, 16.29], [-7.27, -11.11, 16.53], [-7.27, -7.08, 16.78], [-2.92, -5.57, 16.95], [-5.77, -1.03, 17.14], [-4.36, -0.16, 17.57], [-7.26, -9.11, 17.38], [-2.91, -7.67, 17.61], [-4.37, -5.57, 29.18], [-1.45, -5.57, 27.34], [-4.36, -5.56, 25.41], [-1.45, -5.49, 23.47], [-4.36, -5.43, 21.62], [-1.45, -5.75, 19.62], [-7.27, -8.32, 29.18], [-4.36, -8.31, 27.34], [-7.27, -8.31, 25.41], [-4.36, -8.3, 23.62], [-7.27, -8.37, 21.8], [-4.36, -8.25, 20.05], [-4.37, -0.09, 29.18], [-1.45, -0.08, 27.34], [-4.36, -0.08, 25.41], [-1.45, -0.12, 23.39], [-4.35, -0.17, 21.27], [-4.36, -13.52, 19.2], [-4.37, -11.06, 29.18], [-7.27, -11.06, 27.34], [-4.36, -11.05, 25.41], [-7.26, -11.16, 23.44], [-4.36, -11.09, 21.62], [-7.26, -11.16, 19.35], [-1.46, -2.83, 29.18], [-4.36, -2.82, 27.34], [-1.45, -2.82, 25.41], [-4.36, -2.75, 23.37], [-1.47, -2.74, 21.27], [-4.36, -2.93, 18.85]], "relaxed_positions_A": [[-4.36, -7.94, 6.66], [-5.81, -6.54, 6.8], [-2.91, -2.49, 7.04], [-4.37, -0.9, 7.15], [-4.36, -10.82, 7.49], [-5.81, -9.27, 7.68], [-2.91, -4.59, 7.66], [-4.36, -3.62, 8.14], [-4.36, -12.86, 8.22], [-5.81, -11.3, 8.35], [-2.9, -7.27, 8.69], [-4.36, -5.62, 9.02], [-4.36, -1.71, 9.27], [-5.81, -0.07, 9.51], [-2.91, -9.89, 9.72], [-4.36, -8.28, 10.02], [-4.36, -3.74, 10.02], [-5.82, -2.72, 10.53], [-2.91, -11.89, 10.56], [-4.36, -10.3, 10.8], [-4.36, -6.36, 11.06], [-5.81, -4.74, 11.33], [-2.91, -0.8, 11.58], [-4.36, -12.91, 11.84], [-4.36, -8.96, 12.08], [-5.81, -7.35, 12.35], [-2.91, -2.83, 12.37], [-4.36, -1.8, 12.88], [-4.36, -10.98, 12.88], [-5.81, -9.39, 13.14], [-2.91, -5.42, 13.4], [-4.36, -3.82, 13.67], [-4.36, -13.59, 13.92], [-5.82, -12.02, 14.22], [-2.92, -8.04, 14.4], [-4.36, -6.45, 14.67], [-4.36, -1.89, 14.72], [-5.81, -0.86, 15.24], [-2.91, -10.08, 15.17], [-4.36, -8.47, 15.44], [-4.36, -4.47, 15.84], [-5.83, -2.89, 15.96], [-2.87, -12.67, 16.27], [-4.36, -11.25, 16.68], [-4.36, -7.14, 16.81], [-5.8, -5.6, 16.97], [-2.94, -1.01, 17.11], [-1.45, -1.82, 17.3], [-4.36, -9.23, 17.38], [-5.83, -7.68, 17.62], [-7.27, -7.94, 6.66], [-2.91, -6.54, 6.8], [-5.81, -2.49, 7.04], [-1.46, -0.9, 7.15], [-7.27, -10.82, 7.49], [-2.9, -9.27, 7.68], [-5.81, -4.59, 7.66], [-1.45, -3.62, 8.14], [-7.26, -12.86, 8.22], [-2.9, -11.3, 8.35], [-5.81, -7.27, 8.69], [-1.45, -5.62, 9.02], [-1.45, -1.71, 9.27], [-2.91, -0.07, 9.51], [-5.81, -9.89, 9.72], [-7.27, -8.28, 10.02], [-1.45, -3.74, 10.02], [-2.91, -2.72, 10.53], [-5.81, -11.89, 10.56], [-7.27, -10.3, 10.8], [-1.45, -6.36, 11.06], [-2.91, -4.74, 11.33], [-5.81, -0.8, 11.58], [-7.27, -12.91, 11.84], [-7.27, -8.96, 12.08], [-2.91, -7.35, 12.35], [-5.81, -2.83, 12.37], [-1.45, -1.8, 12.87], [-7.27, -10.99, 12.88], [-2.91, -9.39, 13.14], [-5.81, -5.42, 13.4], [-1.45, -3.83, 13.65], [-7.27, -13.61, 13.9], [-2.9, -12.02, 14.22], [-5.8, -8.04, 14.4], [-1.45, -6.45, 14.66], [-1.45, -1.89, 14.69], [-2.91, -0.86, 15.25], [-5.81, -10.08, 15.17], [-7.27, -8.47, 15.41], [-1.45, -4.54, 15.82], [-2.89, -2.89, 15.96], [-5.85, -12.67, 16.27], [-7.27, -11.1, 16.53], [-7.27, -7.08, 16.8], [-2.92, -5.6, 16.97], [-5.78, -1.01, 17.11], [-4.36, -0.14, 17.55], [-7.27, -9.15, 17.36], [-2.9, -7.68, 17.62], [-4.36, -5.46, 29.11], [-1.45, -5.45, 27.27], [-4.35, -5.45, 25.34], [-1.45, -5.39, 23.44], [-4.36, -5.3, 21.65], [-1.45, -5.55, 19.61], [-7.27, -8.2, 29.11], [-4.36, -8.2, 27.27], [-7.26, -8.19, 25.34], [-4.35, -8.19, 23.58], [-7.27, -8.23, 21.75], [-4.36, -8.01, 20.03], [-4.36, 0.03, 29.11], [-1.45, 0.03, 27.27], [-4.35, 0.04, 25.34], [-1.45, 0.02, 23.31], [-4.38, -0.06, 21.26], [-4.36, -13.42, 19.13], [-4.36, -10.95, 29.11], [-7.26, -10.94, 27.27], [-4.35, -10.94, 25.34], [-7.26, -11.03, 23.38], [-4.34, -10.92, 21.55], [-7.26, -11.05, 19.46], [-1.45, -2.72, 29.11], [-4.36, -2.71, 27.27], [-1.45, -2.71, 25.34], [-4.35, -2.63, 23.35], [-1.43, -2.63, 21.35], [-4.36, -2.85, 18.88]], "largest_force_eV_per_A": 0.027}, "notes_on_the_results": {"warnings": ["The joined cell has rearranged, moving an atom of B in Ru₂B₃ by 1.9 Å, and another search could end elsewhere.", "Alone, the slab of Ru₂B₃ has rearranged, moving an atom of B by 1.9 Å, much as in the joined cell. Its bare levels are that slab's, and the work is measured against it."]}, "run_times": ["structure search with the learned potential PET-MAD and D3 (130 atoms): 311 s on 16 vCPUs (AMD EPYC).", "r²SCAN+rVV10 relaxation of a slab in our DFT code, 6 runs (100 to 130 atoms): 107 to 727 s each on 16 vCPUs (AMD EPYC, Intel Xeon).", "r²SCAN+rVV10 single point of a slab in our DFT code, 6 runs (100 to 130 atoms): 71 to 334 s each on 16 vCPUs (Intel Xeon).", "r²SCAN+rVV10 relaxation of a slab in our DFT code (30 atoms): 149 s on 16 vCPUs (Intel Xeon).", "r²SCAN+rVV10 single point of a slab in our DFT code (30 atoms): 163 s on 16 vCPUs (Intel Xeon)."]}